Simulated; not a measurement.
{"formula": "Pd2Te2Se", "space_group": "P2_1/m", "property": "electric field gradients and quadrupole couplings", "method": {"name": "r²SCAN", "program": "dft", "known_error": "In our tests on 74 crystals, 83 quadrupole couplings of various elements lay typically 10% from the measured ones, and within 25% four times in five, though small ones can be far off."}, "notes": ["The gradients are for atoms at rest. Vzz is the tensor's principal value of largest size. A site's number counts its element's sites in the structure's order.", "Spin–orbit coupling is left out, which can move the gradients at and beside Te. In our tests it moved some heavy elements' by next to nothing, and Bi's in Bi₂Se₃ by over half."], "caution": "Some of these results are doubtful; see the notes after them.", "structure": {"cell": {"a": 5.737, "b": 3.855, "c": 10.356, "beta": 92.65}, "sites": [["Pd", "2e", 0.001, 0.25, 0.1687], ["Pd", "2e", 0.7521, 0.25, 0.4146], ["Te", "2e", 0.2566, 0.25, 0.4097], ["Te", "2e", 0.7526, 0.25, 0.9367], ["Se", "2e", 0.2805, 0.25, 0.7544]], "relaxed_in": "r²SCAN", "starting_structure": "a calculated one from the Alexandria database"}, "values": {"sites": {"Pd1": {"Vzz_1e21_V_per_m2": null}, "Pd2": {"Vzz_1e21_V_per_m2": null}, "Te1": {"Vzz_1e21_V_per_m2": 10.3, "asymmetry": 0.34}, "Te2": {"Vzz_1e21_V_per_m2": 14.6, "asymmetry": 0.66}, "Se": {"Vzz_1e21_V_per_m2": 4.63, "asymmetry": 0.95, "Vzz_axis": "along b"}}}, "ground_state": {"method": "r²SCAN", "program": "dft", "energy_above_hull_meV_per_atom": 50, "magnetic_order": "none"}, "notes_on_the_results": {"notes": ["In 10²¹ V/m², Vzz comes out as +0.51 (asymmetry 0.78) at Pd1 and +0.98 (asymmetry 0.30) at Pd2. That isn't given as a value, since it's what is left of large parts that cancel, on which our codes have disagreed.", "By Löwdin's projections, Se's p orbital along the axis of Vzz holds 1.46 electrons, and the two across it 1.50 each on average. These counts move charge from anions to cations, so they compare only between sites with like neighbours, and to about 0.03 electron. In our tests an imbalance of under 0.2 electron followed the gradient poorly.", "At Te1 and Te2, a coarser mesh of k-points may change the gradient by up to a quarter, or by 0.04 × 10²¹ V/m² where it is small.", "Where the asymmetry is near 1, Vzz's sign and axis say little."]}, "run_times": {"this_property": ["r²SCAN single point with electric field gradients, 2 runs (10 atoms): 21 s (792 k-points) and 29 s (1,680 k-points) on 16 vCPUs (AMD EPYC).", "r²SCAN single point (10 atoms, 396 k-points): 24 s on 16 vCPUs (AMD EPYC).", "Together these used 20 vCPU-minutes."]}}